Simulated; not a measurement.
{"formula": "Ba3InN", "space_group": "C2/m", "property": "electric field gradients and quadrupole couplings", "method": {"name": "r²SCAN+rVV10", "program": "dft", "known_error": "In our tests on 74 crystals, none a known magnet or with a U, 83 quadrupole couplings lay typically 10% from the measured ones, but small ones can be far off, and in four salts with nearly degenerate d orbitals Fe's Mössbauer splittings were mostly 1.6 to 3 times too large."}, "notes": ["The gradients are for atoms at rest. Vzz is the tensor's principal value of largest size. A coupling is the size of eQVzz/h, for the isotope's tabulated quadrupole moment Q (Stone, IAEA, INDC(NDS)-0833, 2021). A site's number counts its element's sites in the structure's order.", "Spin–orbit coupling is left out, which can move the gradients at and beside In. In our tests it moved some heavy elements' by next to nothing, and Bi's in Bi₂Se₃ by over half.", "The gradients are those of the magnetic state, whose order, uneven filling of the orbitals or slight distortion can give a site a gradient or an asymmetry that the structure's symmetry forbids. Where it makes a site's atoms differ, the largest is given. An NQR line leaves out the hyperfine field of that order, which would split it.", "The remaining notes are on the crystal's structure and ground state.", "r²SCAN+rVV10 can give a metal moments that are too large, or that the real one lacks, and can choose the wrong order."], "structure": {"cell": {"a": 13.318, "b": 7.867, "c": 6.749, "beta": 95.15}, "sites": [["Ba", "4i", 0.1553, 0, 0.2802], ["Ba", "8j", 0.0797, 0.2311, 0.765], ["In", "4i", 0.339, 0, 0.7483], ["N", "2a", 0, 0, 0], ["N", "2c", 0, 0, 0.5]], "relaxed_in": "r²SCAN+rVV10", "starting_structure": "a calculated one from the Alexandria database"}, "values": {"sites": {"Ba1": {"Vzz_1e21_V_per_m2": 9.1, "asymmetry": 0.76, "isotope": "137Ba", "quadrupole_coupling_size_MHz": 52.0, "highest_NQR_line_MHz": 28.4}, "Ba2": {"Vzz_1e21_V_per_m2": 10.0, "asymmetry": 0.3, "isotope": "137Ba", "quadrupole_coupling_size_MHz": 57.2, "highest_NQR_line_MHz": 29.0}, "In": {"Vzz_1e21_V_per_m2": 8.53, "asymmetry": 0.27, "Vzz_axis": "towards a neighbouring Ba", "isotope": "115In", "quadrupole_coupling_size_MHz": 159, "highest_NQR_line_MHz": 26.4}, "N1": {"Vzz_1e21_V_per_m2": -0.93, "asymmetry": 0.18, "isotope": "14N", "quadrupole_coupling_size_MHz": 0.458, "highest_NQR_line_MHz": 0.364}, "N2": {"Vzz_1e21_V_per_m2": -0.88, "asymmetry": 0.31, "isotope": "14N", "quadrupole_coupling_size_MHz": 0.436, "highest_NQR_line_MHz": 0.361}}}, "ground_state": {"method": "r²SCAN+rVV10", "program": "dft", "energy_above_hull_meV_per_atom": 0, "magnetic_order": "antiferromagnetic"}, "notes_on_the_results": {"notes": ["By Löwdin's projections, In's p orbital along the axis of Vzz holds 0.65 electrons, and the two across it 0.80 each on average. These counts move charge from anions to cations, so they compare only between sites with like neighbours, and to about 0.03 electron. In our tests an imbalance of under 0.2 electron followed the gradient poorly.", "At Ba1, Ba2, N1 and N2, a coarser mesh of k-points may change the gradient by up to a quarter, or by 0.04 × 10²¹ V/m² where it is small."]}, "run_times": {"this_property": ["r²SCAN+rVV10 single point with electric field gradients, 2 runs (20 atoms, spin-polarised): 3.2 min (160 k-points) and 4.5 min (288 k-points) on 16 vCPUs (AMD EPYC).", "r²SCAN+rVV10 single point (20 atoms, 160 k-points, spin-polarised): 4.1 min on 16 vCPUs (AMD EPYC).", "Together these used 3.1 vCPU-hours."]}}